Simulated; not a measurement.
{"formula": "Sr2In2O5", "space_group": "Ima2", "property": "quasiparticle band gap", "method": {"name": "G₀W₀ from r²SCAN, without phonons or spin–orbit coupling, but for the values that name the coupling", "program": "dft", "known_error": "In our tests on 25 oxides such as SnO₂, CaO and LaAlO₃, G₀W₀ from r²SCAN missed 12 measured band gaps by 0.4 eV on average, either way, and lay 0.3 above 13 edges of absorption."}, "notes": ["For the gap with spin–orbit coupling, each band edge is moved as the coupling moves it in r²SCAN.", "Excitons absorb light below this gap: by some tens of meV in a covalent semiconductor, by up to several tenths of an eV in an oxide, and by 1 to 4 eV where molecular ions or separate groups, such as NO₂⁻ or VO₄³⁻, hold them.", "The DFT code gives the quasiparticle levels, and our own scripts extrapolate them in plane waves and k-points and interpolate them onto a denser mesh of k-points.", "Coordinates of k are in the reciprocal axes of the conventional cell."], "caution": "Some of these results are doubtful; see the notes after them.", "values": {"band_gap_eV": 2.84, "gap_type": "direct, or nearly so", "valence_top_at": "Γ", "conduction_bottom_at": "Γ", "least_direct_gap_eV": 2.84, "numerical_error_eV": 0.09, "quasiparticle_weight_at_valence_top": 0.77, "quasiparticle_weight_at_conduction_bottom": 0.83, "gap_between_the_same_states_in_r²SCAN_eV": 1.47, "gap_between_the_same_states_with_bare_exchange_eV": 9.3, "band_gap_with_spin_orbit_eV": 2.84, "least_direct_gap_with_spin_orbit_eV": 2.84}, "structure": {"cell": {"a": 15.862, "b": 6.066, "c": 5.837}, "sites": [["Sr", "8c", 0.107, 0.025, 0], ["In", "4a", 0, 0, 0.4866], ["In", "4b", 0.25, 0.5634, 0.028], ["O", "4b", 0.25, 0.6178, 0.3858], ["O", "8c", 0.0161, 0.7442, 0.2403], ["O", "8c", 0.1385, 0.0782, 0.4436]], "relaxed_in": "r²SCAN", "starting_structure": "a measured one from the Crystallography Open Database"}, "ground_state": {"method": "r²SCAN", "program": "dft", "energy_above_hull_meV_per_atom": 46, "band_gap_eV": 1.47, "magnetic_order": "none"}, "notes_on_the_results": {"notes": ["Other k-points, in another valley or along a flat band, lie so near an edge in energy that whether the gap is direct is too close to tell. Taken at face value, the valence band is about as high at the zone-boundary point k = (1, 0, 0) as at Γ.", "On 64 k-points, with the screening and the empty bands cut off at 100 eV, G₀W₀'s gap is an unconverged 2.37 eV. Extrapolating the mesh, from 27 and 64 points, changes that by −0.01 eV. Extrapolating the basis, by runs with harder PAW files and cutoffs of up to 260 eV on a coarser mesh, and by a remainder that is fitted to higher cutoffs in small cells, changes it by +0.48 eV. The numerical error is about ±0.09 eV, mostly from the basis.", "Spin–orbit coupling changes r²SCAN's gap by under 0.02 eV."]}, "run_times": {"this_property": ["G₀W₀@r²SCAN quasiparticle energies with their ground state, 2 runs (18 atoms): 24 s (3×3×3 k-mesh, 714 bands, 100 eV screening cutoff) and 55 s (4 k-points, 2,765 bands, 260 eV screening cutoff) on 16 vCPUs (AMD EPYC).", "G₀W₀@r²SCAN quasiparticle energies with their ground state (18 atoms, 64 k-points, 714 bands, 100 eV screening cutoff): 77 s on 60 vCPUs (Intel Xeon).", "G₀W₀@r²SCAN quasiparticle energies with their ground state, 3 runs (18 atoms, 4 k-points): from 15 s (714 bands, 100 eV screening cutoff) to 46 s (1,444 bands, 165 eV screening cutoff) on 4 vCPUs (AMD EPYC), summing to 86 s.", "r²SCAN single point with band energies (18 atoms, 32 k-points, bands at 19 k-points): 9 s on 4 vCPUs (AMD EPYC 9R45).", "r²SCAN+SOC single point with band energies (18 atoms, 32 k-points, with a search for the band edges over many further k-points): 4 s on one H100 GPU.", "Together these used 1.7 vCPU-hours and 4 s of an H100."]}}